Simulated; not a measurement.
{"formula": "La2YSbO7", "space_group": "Imma", "property": "Mössbauer parameters", "of": {"nucleus": "121Sb"}, "method": {"name": "r²SCAN", "program": "dft", "known_error": "In our tests its isomer shifts missed 16 measured ones by 0.5 mm/s on average, and its quadrupole couplings missed 83 measured ones of various elements, three of them Sb's, by 10% in the median."}, "notes": ["The parameters are for atoms at rest. Velocities are for the γ ray of 37.13 keV. The coupling is eQVzz, for the ground level's tabulated quadrupole moment Q of −543 mb (Stone, IAEA, INDC(NDS)-0833, 2021).", "The isomer shift is against InSb, from the density at the nucleus by a straight line that is fitted to the measured shifts of 16 sites. In our tests that line put InSb itself at +0.47 mm/s, and not at zero. How well it ranks similar crystals hasn't been tested.", "Spin–orbit coupling is left out, which can move the gradients at and beside Sb. In our tests it moved some heavy elements' by next to nothing, and Bi's in Bi₂Se₃ by over half.", "The remaining notes are on the crystal's structure and ground state.", "The gap in r²SCAN is typically 20 to 30% too narrow, by our tests."], "structure": {"cell": {"a": 7.644, "b": 7.741, "c": 10.881}, "sites": [["La", "4a", 0, 0, 0], ["La", "4c", 0.25, 0.25, 0.25], ["Y", "4d", 0.25, 0.25, 0.75], ["Sb", "4b", 0, 0, 0.5], ["O", "4e", 0, 0.25, 0.1296], ["O", "4e", 0, 0.25, 0.4436], ["O", "4e", 0, 0.25, 0.857], ["O", "16j", 0.1899, 0.0252, 0.6231]], "relaxed_in": "r²SCAN", "starting_structure": "a guess, made by putting other elements into another crystal's structure, and relaxing or resizing it with learned potentials"}, "values": {"sites": {"Sb": {"isomer_shift_mm_per_s": 7.98, "quadrupole_coupling_mm_per_s": -4.79, "Vzz_1e21_V_per_m2": 10.9, "asymmetry": 0.33, "Vzz_axis": "along b"}}}, "ground_state": {"method": "r²SCAN", "program": "dft", "energy_above_hull_meV_per_atom": 0, "magnetic_order": "none"}, "notes_on_the_results": {"notes": ["By Löwdin's projections, Sb's valence shell holds 0.99 s and 1.77 p electrons, of which the p orbital along the axis of Vzz holds 0.59 electrons, and the two across it 0.59 each on average. These counts move charge from anions to cations, so they compare only between sites with like neighbours, and to about 0.03 electron. In our tests an imbalance of under 0.2 electron followed the gradient poorly. In a few test crystals an s electron was worth about −19 mm/s of shift, and a p electron +1."]}, "run_times": {"this_property": ["r²SCAN single point with electric field gradients (22 atoms, 5×5×5 k-mesh): 23 s on 4 vCPUs (AMD EPYC).", "r²SCAN single point (22 atoms, 5×5×5 k-mesh): 35 s on 4 vCPUs (AMD EPYC).", "Together these used 3.9 vCPU-minutes."]}}